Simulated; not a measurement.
{"material": "bilayer AuSe", "family": "van der Waals bilayers", "design": {"layer": "AuSe"}, "joint": "bilayer AuSe", "method": "Two layers in vacuum, at 0 K, with their atoms and lattice relaxed in r²SCAN+rVV10 (PAW, 500 eV, and 700 eV for the lattice). They are also pressed up to 1.2 Å closer and relaxed again, and the lower minimum is kept. Stiffnesses are those between the layers' centres of mass, with each plane of atoms free to move as a whole, and that for shear is the mean of two directions. The parted layers keep the joint's lattice. Where a crystal has two unlike gaps that alternate, only one is calculated. Band gaps are found on a k-mesh, where any spin–orbit shift is r²SCAN's, and any shift to HSE06 is interpolated from a mesh that may be coarser. Energies and forces have no spin–orbit coupling or dipole correction. No other stacking, magnetic order or charge-density wave is sought.", "check_against_measurements": {"summary": "Against the shear modes of few-layer graphene, hBN and 18 stacks of chalcogenides, measured by Raman scattering or pump and probe, the mean shear stiffness was 38% off in a change between two of them, and it met the check's bar only without Bi₂Te₃ (Zhao et al., 2014), which had been set aside beforehand. It was too low in every case, and by 26 to 62% in the tellurides, among them MnBi₂Te₄ (Bartram et al., 2022), the only magnet or ternary, and one crystal's softer direction was threefold off (Froehlicher et al., 2017). Against breathing modes the normal stiffness was too low in 17 of 20 crystals, and most of its error is from Bi₂Te₃ and MnBi₂Te₄, whose measurements others contradict. The gap was 0.15 Å wider on average than 26 bulk crystals' (Crystallography Open Database), or 0.08 Å without the four whose outermost atoms are pnictogens. The work of separation missed its bar, and at 0.19 J/m² off in a change did no better than predicting none.", "properties": {"shear stiffness": {"bar": "met", "least_change_taken_as_resolved": "40%"}, "normal stiffness": {"bar": "missed, with an error in a change of 76% on all 20 crystals, against a bar of 28%, and 104% for predicting no change", "least_change_taken_as_resolved": "80%"}, "gap between the layers": {"bar": "missed, with an error in a change of 0.33 Å, against a bar of 0.15, and 0.64 for predicting no change", "least_change_taken_as_resolved": "0.35 Å"}}, "failed": {"work of separation": "an error in a change of 0.19 J/m², against a bar of 0.10 and 0.19 for predicting no change"}}, "start": "The layers began as they lie in a measured crystal, of space group 12 (the Crystallography Open Database's entry 1510294; Rabenau and Schulz, Journal of the Less Common Metals, 1976). Their gap began at 1.41 Å. Once relaxed, they were pressed 1.2 Å closer and relaxed again, which led to the same energy, within 0.002 J/m².", "spins": "The calculation has no spin polarisation.", "k_mesh": [15, 9], "values": {"normal_stiffness_GPa_per_nm": 66.1, "breathing_mode_per_cm": 30.6, "breathing_mode_share_of_rigid_motion": 0.91, "shear_stiffness_GPa_per_nm": 35.5, "shear_modes_per_cm": [17.4, 25.4], "gap_between_outermost_nuclei_angstrom": 1.59, "nearest_atoms": "Au–Se", "nearest_distance_angstrom": 3.53, "work_of_separation_J_per_m2": 0.405, "rigid_pull_angstrom_and_J_per_m2": [[-0.362, 0.0612], [-0.182, 0.0131], [-0.002, 0.0], [0.178, 0.0091], [0.358, 0.0315], [0.538, 0.0613], [0.718, 0.0943], [0.898, 0.1277], [1.078, 0.16]], "one_layer_as_it_lies_in_the_joint": {"method": "HSE06 plus r²SCAN's spin–orbit shift", "band_gap_eV": 1.68}, "bilayer": {"method": "HSE06 plus r²SCAN's spin–orbit shift", "band_gap_eV": 1.26}}, "structure_before_relaxing": {"lattice_angstrom": [[3.663, 0.0, 0.0], [0.0, 6.262, 0.0], [0.0, 0.0, 21.6]], "symbols": ["Au", "Se", "Se", "Au", "Au", "Se", "Se", "Au"], "positions_angstrom": [[0.0, 0.0, 8.792], [0.0, 4.21, 10.093], [0.0, 2.052, 7.492], [1.832, 3.131, 8.792], [1.832, 5.108, 12.808], [1.832, 3.056, 14.108], [1.832, 0.898, 11.507], [0.0, 1.977, 12.808]], "layer": [0, 0, 0, 0, 1, 1, 1, 1]}, "structure": {"lattice_angstrom": [[3.6585, 0.0, 0.0], [0.0, 6.0934, 0.0], [0.0, 0.0, 21.6]], "symbols": ["Au", "Se", "Se", "Au", "Au", "Se", "Se", "Au"], "positions_angstrom": [[0.0, 0.016, 8.711], [0.0, 4.069, 10.006], [0.0, 2.0, 7.33], [1.829, 3.044, 8.66], [1.829, 4.955, 12.891], [1.829, 2.971, 14.272], [1.829, 0.902, 11.596], [0.0, 1.927, 12.942]], "layer": [0, 0, 0, 0, 1, 1, 1, 1]}, "run_times": ["r²SCAN+rVV10 relaxation of the lattice in the DFT code, 2 runs (8 atoms): 78 to 104 s each on 16 vCPUs (AMD EPYC).", "r²SCAN+rVV10 relaxation (8 atoms): 8 s on 16 vCPUs (AMD EPYC).", "r²SCAN+rVV10 relaxation, 2 runs (4 atoms): 146 to 148 s each on 4 vCPUs (AMD EPYC).", "r²SCAN+rVV10 single points, 6 runs (8 atoms): 70 to 146 s each on 16 vCPUs (AMD EPYC, Intel Xeon).", "r²SCAN+rVV10 band edges, 4 runs (4 to 8 atoms): 10 to 23 s each on 16 vCPUs (AMD EPYC, Intel Xeon).", "r²SCAN spin–orbit band edges, 2 runs (4 to 8 atoms): 80 to 191 s each on 16 vCPUs (AMD EPYC, Intel Xeon).", "HSE06 band edges, 2 runs (4 to 8 atoms): 85 to 175 s each on 16 vCPUs (AMD EPYC)."]}